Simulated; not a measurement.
{"series": "exchange with a surface group, as the face changes (reaction: GeH₄(g) + H* → GeH₃* + H₂(g); crystal: InN; cover of the other sites: H)", "what_changes": "the face", "about": "These values are gathered from the members' own records, and the series may have further members that aren't given here. A pair of members is compared in the methods that have both. The methods disagree on it if two put it in opposite orders, each by more than any stated margin, and it's otherwise too close to tell if one is within that margin. Signs are counted likewise. A percentage is null where the mean size is within the margin. Agreement between methods doesn't show that they're right.", "quantities": [{"quantity": "the barrier from the lowest earlier minimum on the surface to the saddle, in eV", "methods_and_checks": ["Plane-wave PAW DFT on slabs in the DFT code, with no zero-point terms. A learned potential proposed the structures, r²SCAN+rVV10 converged them, and any other method is a single point on those. This sort of step hasn't been checked against measurements. Where 17 of our saddles' energies from the gas were set against experiments, mostly for small molecules on silicon and metals, r²SCAN+rVV10 was off by 0.38 eV on average (70% of their mean size), and too low in 16. On the same structures the error was 0.30 eV (55%) in rev-vdW-DF2, 0.28 eV (51%) in RPBE. RPBE has no dispersion term, so can put a state that dispersion binds, as it does a large adsorbed molecule, far too high. The methods' agreement is therefore also counted without it."], "members": [{"member": "(000-1), at a surface N atom, with one top atom in four uncovered", "note": "Only a part of the step has a saddle."}, {"member": "(0001), at a surface In atom, with one top atom in four uncovered", "r²SCAN+rVV10": 0.76, "HSE06-D3(BJ)": 0.83, "rev-vdW-DF2": 0.75, "RPBE": 0.9, "ωB97M-V": 1.14}, {"member": "(0001)-2×2 with N adatoms, at a surface N adatom", "r²SCAN+rVV10": 1.58, "HSE06-D3(BJ)": 1.59, "rev-vdW-DF2": 1.53, "RPBE": 1.47}], "agreement": {"margin": 0.03, "all methods but RPBE": {"on_each_member's_sign": {"agree": 2, "disagree": 0}, "on_each_pair's_order": {"agree": 1, "disagree": 0}}, "all methods": {"on_each_member's_sign": {"agree": 2, "disagree": 0}, "on_each_pair's_order": {"agree": 1, "disagree": 0}}, "HSE06-D3(BJ) against r²SCAN+rVV10": {"on_each_member's_sign": {"agree": 2, "disagree": 0}, "on_each_pair's_order": {"agree": 1, "disagree": 0}, "mean_difference": 0.04, "mean_absolute_difference_as_percent_of_the_mean_size": 3.4, "mean_absolute_difference_in_changes_between_members_as_percent_of_their_mean_size": 7.3}, "rev-vdW-DF2 against r²SCAN+rVV10": {"on_each_member's_sign": {"agree": 2, "disagree": 0}, "on_each_pair's_order": {"agree": 1, "disagree": 0}, "mean_difference": -0.03, "mean_absolute_difference_as_percent_of_the_mean_size": 2.6, "mean_absolute_difference_in_changes_between_members_as_percent_of_their_mean_size": 4.9}, "RPBE against r²SCAN+rVV10": {"on_each_member's_sign": {"agree": 2, "disagree": 0}, "on_each_pair's_order": {"agree": 1, "disagree": 0}, "mean_difference": 0.015, "mean_absolute_difference_as_percent_of_the_mean_size": 10.7, "mean_absolute_difference_in_changes_between_members_as_percent_of_their_mean_size": 30.5}}}, {"quantity": "the largest rise on the whole way from the reactants to the products, any desorption included, in eV", "methods_and_checks": ["Plane-wave PAW DFT on slabs in the DFT code, with no zero-point terms. A learned potential proposed the structures, r²SCAN+rVV10 converged them, and any other method is a single point on those. This sort of step hasn't been checked against measurements. Where 17 of our saddles' energies from the gas were set against experiments, mostly for small molecules on silicon and metals, r²SCAN+rVV10 was off by 0.38 eV on average (70% of their mean size), and too low in 16. On the same structures the error was 0.30 eV (55%) in rev-vdW-DF2, 0.28 eV (51%) in RPBE. RPBE has no dispersion term, so can put a state that dispersion binds, as it does a large adsorbed molecule, far too high. The methods' agreement is therefore also counted without it."], "members": [{"member": "(000-1), at a surface N atom, with one top atom in four uncovered", "note": "Its own record lists a doubt. One of its bonds parts where no saddle was located, so its value may be too low.", "r²SCAN+rVV10": 0.98, "HSE06-D3(BJ)": 0.99, "rev-vdW-DF2": 0.99, "RPBE": 1.4}, {"member": "(0001), at a surface In atom, with one top atom in four uncovered", "r²SCAN+rVV10": 0.76, "HSE06-D3(BJ)": 0.83, "rev-vdW-DF2": 0.75, "RPBE": 0.9, "ωB97M-V": 1.14}, {"member": "(0001)-2×2 with N adatoms, at a surface N adatom", "r²SCAN+rVV10": 1.58, "HSE06-D3(BJ)": 1.59, "rev-vdW-DF2": 1.53, "RPBE": 1.68}], "agreement": {"margin": 0.03, "all methods but RPBE": {"on_each_member's_sign": {"agree": 3, "disagree": 0}, "on_each_pair's_order": {"agree": 3, "disagree": 0}}, "all methods": {"on_each_member's_sign": {"agree": 3, "disagree": 0}, "on_each_pair's_order": {"agree": 3, "disagree": 0}}, "HSE06-D3(BJ) against r²SCAN+rVV10": {"on_each_member's_sign": {"agree": 3, "disagree": 0}, "on_each_pair's_order": {"agree": 3, "disagree": 0}, "mean_difference": 0.03, "mean_absolute_difference_as_percent_of_the_mean_size": 2.7, "mean_absolute_difference_in_changes_between_members_as_percent_of_their_mean_size": 7.3}, "rev-vdW-DF2 against r²SCAN+rVV10": {"on_each_member's_sign": {"agree": 3, "disagree": 0}, "on_each_pair's_order": {"agree": 3, "disagree": 0}, "mean_difference": -0.0167, "mean_absolute_difference_as_percent_of_the_mean_size": 2.1, "mean_absolute_difference_in_changes_between_members_as_percent_of_their_mean_size": 7.3}, "RPBE against r²SCAN+rVV10": {"on_each_member's_sign": {"agree": 3, "disagree": 0}, "on_each_pair's_order": {"agree": 3, "disagree": 0}, "mean_difference": 0.22, "mean_absolute_difference_as_percent_of_the_mean_size": 19.9, "mean_absolute_difference_in_changes_between_members_as_percent_of_their_mean_size": 39.0}}}, {"quantity": "the saddle's energy from the gas, in eV", "methods_and_checks": ["Plane-wave PAW DFT on slabs in the DFT code, with no zero-point terms. A learned potential proposed the structures, r²SCAN+rVV10 converged them, and any other method is a single point on those. This sort of step hasn't been checked against measurements. Where 17 of our saddles' energies from the gas were set against experiments, mostly for small molecules on silicon and metals, r²SCAN+rVV10 was off by 0.38 eV on average (70% of their mean size), and too low in 16. On the same structures the error was 0.30 eV (55%) in rev-vdW-DF2, 0.28 eV (51%) in RPBE. RPBE has no dispersion term, so can put a state that dispersion binds, as it does a large adsorbed molecule, far too high. The methods' agreement is therefore also counted without it."], "members": [{"member": "(000-1), at a surface N atom, with one top atom in four uncovered", "note": "Only a part of the step has a saddle."}, {"member": "(0001), at a surface In atom, with one top atom in four uncovered", "r²SCAN+rVV10": 0.22, "HSE06-D3(BJ)": 0.19, "rev-vdW-DF2": 0.28, "RPBE": 0.85, "ωB97M-V": 0.56}, {"member": "(0001)-2×2 with N adatoms, at a surface N adatom", "r²SCAN+rVV10": 1.24, "HSE06-D3(BJ)": 1.11, "rev-vdW-DF2": 1.28, "RPBE": 1.68}], "agreement": {"margin": 0.03, "all methods but RPBE": {"on_each_member's_sign": {"agree": 2, "disagree": 0}, "on_each_pair's_order": {"agree": 1, "disagree": 0}}, "all methods": {"on_each_member's_sign": {"agree": 2, "disagree": 0}, "on_each_pair's_order": {"agree": 1, "disagree": 0}}, "HSE06-D3(BJ) against r²SCAN+rVV10": {"on_each_member's_sign": {"agree": 2, "disagree": 0}, "on_each_pair's_order": {"agree": 1, "disagree": 0}, "mean_difference": -0.08, "mean_absolute_difference_as_percent_of_the_mean_size": 11.0, "mean_absolute_difference_in_changes_between_members_as_percent_of_their_mean_size": 9.8}, "rev-vdW-DF2 against r²SCAN+rVV10": {"on_each_member's_sign": {"agree": 2, "disagree": 0}, "on_each_pair's_order": {"agree": 1, "disagree": 0}, "mean_difference": 0.05, "mean_absolute_difference_as_percent_of_the_mean_size": 6.8, "mean_absolute_difference_in_changes_between_members_as_percent_of_their_mean_size": 2.0}, "RPBE against r²SCAN+rVV10": {"on_each_member's_sign": {"agree": 2, "disagree": 0}, "on_each_pair's_order": {"agree": 1, "disagree": 0}, "mean_difference": 0.535, "mean_absolute_difference_as_percent_of_the_mean_size": 73.3, "mean_absolute_difference_in_changes_between_members_as_percent_of_their_mean_size": 18.6}}}, {"quantity": "the adsorption energy, in eV", "methods_and_checks": ["Plane-wave PAW DFT on slabs in the DFT code, with no zero-point terms. A learned potential proposed the structures, r²SCAN+rVV10 converged them, and any other method is a single point on those. This sort of step hasn't been checked against measurements. Where 17 of our saddles' energies from the gas were set against experiments, mostly for small molecules on silicon and metals, r²SCAN+rVV10 was off by 0.38 eV on average (70% of their mean size), and too low in 16. On the same structures the error was 0.30 eV (55%) in rev-vdW-DF2, 0.28 eV (51%) in RPBE. RPBE has no dispersion term, so can put a state that dispersion binds, as it does a large adsorbed molecule, far too high. The methods' agreement is therefore also counted without it."], "members": [{"member": "(000-1), at a surface N atom, with one top atom in four uncovered", "note": "Its own record lists a doubt.", "r²SCAN+rVV10": -0.31, "HSE06-D3(BJ)": -0.43, "rev-vdW-DF2": -0.26, "RPBE": 0.1}, {"member": "(0001), at a surface In atom, with one top atom in four uncovered", "r²SCAN+rVV10": -0.55, "HSE06-D3(BJ)": -0.65, "rev-vdW-DF2": -0.47, "RPBE": -0.05, "ωB97M-V": -0.58}, {"member": "(0001)-2×2 with N adatoms, at a surface N adatom", "r²SCAN+rVV10": -0.34, "HSE06-D3(BJ)": -0.43, "rev-vdW-DF2": -0.24, "RPBE": 0.21}], "agreement": {"margin": 0.03, "all methods but RPBE": {"on_each_member's_sign": {"agree": 3, "disagree": 0}, "on_each_pair's_order": {"agree": 2, "disagree": 0, "too_close_to_tell": 1}}, "all methods": {"on_each_member's_sign": {"agree": 1, "disagree": 2}, "on_each_pair's_order": {"agree": 2, "disagree": 0, "too_close_to_tell": 1}}, "HSE06-D3(BJ) against r²SCAN+rVV10": {"on_each_member's_sign": {"agree": 3, "disagree": 0}, "on_each_pair's_order": {"agree": 2, "disagree": 0, "too_close_to_tell": 1}, "mean_difference": -0.103, "mean_absolute_difference_as_percent_of_the_mean_size": 25.8, "mean_absolute_difference_in_changes_between_members_as_percent_of_their_mean_size": 12.5}, "rev-vdW-DF2 against r²SCAN+rVV10": {"on_each_member's_sign": {"agree": 3, "disagree": 0}, "on_each_pair's_order": {"agree": 2, "disagree": 0, "too_close_to_tell": 1}, "mean_difference": 0.0767, "mean_absolute_difference_as_percent_of_the_mean_size": 19.2, "mean_absolute_difference_in_changes_between_members_as_percent_of_their_mean_size": 20.8}, "RPBE against r²SCAN+rVV10": {"on_each_member's_sign": {"agree": 1, "disagree": 2}, "on_each_pair's_order": {"agree": 2, "disagree": 0, "too_close_to_tell": 1}, "mean_difference": 0.487, "mean_absolute_difference_as_percent_of_the_mean_size": 121.7, "mean_absolute_difference_in_changes_between_members_as_percent_of_their_mean_size": 58.3}}}, {"quantity": "the reaction energy, in eV", "methods_and_checks": ["Plane-wave PAW DFT on slabs in the DFT code, with no zero-point terms. A learned potential proposed the structures, r²SCAN+rVV10 converged them, and any other method is a single point on those. This sort of step hasn't been checked against measurements. Where 17 of our saddles' energies from the gas were set against experiments, mostly for small molecules on silicon and metals, r²SCAN+rVV10 was off by 0.38 eV on average (70% of their mean size), and too low in 16. On the same structures the error was 0.30 eV (55%) in rev-vdW-DF2, 0.28 eV (51%) in RPBE. RPBE has no dispersion term, so can put a state that dispersion binds, as it does a large adsorbed molecule, far too high. The methods' agreement is therefore also counted without it."], "members": [{"member": "(000-1), at a surface N atom, with one top atom in four uncovered", "note": "Its own record lists a doubt.", "r²SCAN+rVV10": 0.04, "HSE06-D3(BJ)": 0.01, "rev-vdW-DF2": 0.07, "RPBE": 0.48}, {"member": "(0001), at a surface In atom, with one top atom in four uncovered", "r²SCAN+rVV10": -0.64, "HSE06-D3(BJ)": -0.73, "rev-vdW-DF2": -0.62, "RPBE": -0.24, "ωB97M-V": -0.61}, {"member": "(0001)-2×2 with N adatoms, at a surface N adatom", "r²SCAN+rVV10": 0.02, "HSE06-D3(BJ)": -0.04, "rev-vdW-DF2": 0.0, "RPBE": 0.26}], "agreement": {"margin": 0.03, "all methods but RPBE": {"on_each_member's_sign": {"agree": 1, "disagree": 0, "too_close_to_tell": 2}, "on_each_pair's_order": {"agree": 2, "disagree": 0, "too_close_to_tell": 1}}, "all methods": {"on_each_member's_sign": {"agree": 1, "disagree": 1, "too_close_to_tell": 1}, "on_each_pair's_order": {"agree": 2, "disagree": 0, "too_close_to_tell": 1}}, "HSE06-D3(BJ) against r²SCAN+rVV10": {"on_each_member's_sign": {"agree": 1, "disagree": 0, "too_close_to_tell": 2}, "on_each_pair's_order": {"agree": 2, "disagree": 0, "too_close_to_tell": 1}, "mean_difference": -0.06, "mean_absolute_difference_as_percent_of_the_mean_size": 25.7, "mean_absolute_difference_in_changes_between_members_as_percent_of_their_mean_size": 8.8}, "rev-vdW-DF2 against r²SCAN+rVV10": {"on_each_member's_sign": {"agree": 2, "disagree": 0, "too_close_to_tell": 1}, "on_each_pair's_order": {"agree": 2, "disagree": 0, "too_close_to_tell": 1}, "mean_difference": 0.01, "mean_absolute_difference_as_percent_of_the_mean_size": 10.0, "mean_absolute_difference_in_changes_between_members_as_percent_of_their_mean_size": 7.4}, "RPBE against r²SCAN+rVV10": {"on_each_member's_sign": {"agree": 2, "disagree": 0, "too_close_to_tell": 1}, "on_each_pair's_order": {"agree": 2, "disagree": 0, "too_close_to_tell": 1}, "mean_difference": 0.36, "mean_absolute_difference_as_percent_of_the_mean_size": 154.3, "mean_absolute_difference_in_changes_between_members_as_percent_of_their_mean_size": 29.4}}}]}